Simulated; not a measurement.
{"formula": "BiSn3S6", "space_group": "P2_1/m", "property": "relaxed structure and formation energy", "method": {"name": "r²SCAN+rVV10", "program": "dft", "known_error": "On layered crystals in our tests, it missed measured formation enthalpies by 0.08 eV per atom and volumes by 1.9% on average. Its competing phases and elements may have used any of our builds. Put on one zero, their energies agreed within 0.13 meV per atom in nine of ten, but about one magnetic run in fifty ended in another state."}, "notes": ["The values with spin–orbit coupling rest on a further run, with no atom moved. All the others leave it out. In our tests on four compounds of Pb, formation energies lay 0.12 eV per atom below measured enthalpies on average without the coupling, and 0.03 below with it.", "The hull is built from a list of measured and predicted phases of these elements, in the same method. Most of those were relaxed by a learned potential and then loosely by DFT, which in a few left the potential's cell as it was.", "Without spin–orbit coupling, which lowers free atoms of Tl, Pb, Bi and Po, the cohesive energy is too high.", "The states at the Fermi level are averaged over about 0.1 eV.", "A label such as Sn1 counts that element's sites, in the structure's order.", "The formation energy is relative to rhombohedral Bi, grey Sn and orthorhombic S₈.", "Our list of phases has no other structure of this formula, so none was compared."], "structure": {"cell": {"a": 10.108, "b": 3.8, "c": 12.986, "beta": 101.24}, "sites": [["Bi", "2e", 0.1732, 0.25, 0.4619], ["Sn", "2e", 0.3515, 0.25, 0.9288], ["Sn", "2e", 0.5818, 0.25, 0.6841], ["Sn", "2e", 0.9436, 0.25, 0.2046], ["S", "2e", 0.037, 0.25, 0.6377], ["S", "2e", 0.1044, 0.25, 0.9387], ["S", "2e", 0.2345, 0.25, 0.2615], ["S", "2e", 0.6046, 0.25, 0.9291], ["S", "2e", 0.6382, 0.25, 0.487], ["S", "2e", 0.6847, 0.25, 0.2087]], "relaxed_in": "r²SCAN+rVV10", "before_relaxation": {"source": "a calculated one from the Alexandria database", "space_group": "P2_1/m", "cell": {"a": 10.278, "b": 3.85, "c": 13.502, "beta": 102.61}, "sites": [["Bi", "2e", 0.1697, 0.25, 0.4618], ["Sn", "2e", 0.3526, 0.25, 0.9292], ["Sn", "2e", 0.5852, 0.25, 0.6725], ["Sn", "2e", 0.9399, 0.25, 0.2101], ["S", "2e", 0.0352, 0.25, 0.6317], ["S", "2e", 0.103, 0.25, 0.9288], ["S", "2e", 0.2313, 0.25, 0.2709], ["S", "2e", 0.6048, 0.25, 0.9326], ["S", "2e", 0.6386, 0.25, 0.485], ["S", "2e", 0.6821, 0.25, 0.2054]]}}, "values": {"formation_energy_eV_per_atom": -0.438, "energy_above_hull_meV_per_atom": 67, "cohesive_energy_eV_per_atom": 3.58, "band_gap_eV": 0.0, "states_at_fermi_level_per_eV_per_atom": 0.23, "unenhanced_sommerfeld_coefficient_mJ_per_K2_per_mol_of_atoms": 0.54, "density_g_per_cm3": 5.14, "volume_Å3_per_atom": 24.46, "magnetic_order": "none", "formation_energy_with_spin_orbit_eV_per_atom": -0.401, "band_gap_with_spin_orbit_eV": 0.0, "states_at_fermi_level_with_spin_orbit_per_eV_per_atom": 0.24, "dimensions_of_bonding": 2, "is_polar": false, "nearest_neighbours_Å": {"Sn–S": 2.53, "Bi–S": 2.68}, "neighbours": {"Bi": "6 S at 2.68 to 2.95 Å [BiS₆ octahedron, uneven bonds, angles 80 to 103°]", "Sn1": "6 S at 2.53 to 2.63 Å [SnS₆ octahedron, angles 86 to 95°]", "Sn2": "4 S (2 at 2.65, 1 at 2.73 and 1 at 3.14 Å) [SnS₄, all to one side, with angles of 80, 89, 91 and 164°; 2 more S at 3.40 Å]", "Sn3": "6 S at 2.63 to 2.89 Å [SnS₆ octahedron, angles 84 to 103°]", "S1": "2 Sn at 2.77 Å and 3 Bi (1 at 2.89 and 2 at 2.95 Å)", "S2 and S6": "3 Sn at 2.53 to 2.64 Å", "S3": "3 Sn (2 at 2.65 and 1 at 2.89 Å) and 1 Bi at 2.79 Å", "S4": "4 Sn (1 at 2.56, 2 at 2.63 and 1 at 3.14 Å)", "S5": "2 Bi at 2.68 Å and 1 Sn at 2.73 Å"}, "shortest_distances_of_other_pairs_Å": {"Sn–Sn": 3.67, "Bi–Sn": 3.68, "Bi–Bi": 3.8}, "lowest_mixture_of_other_formulas": [{"formula": "Sn2S3", "space_group": "Pnma", "share_of_atoms": 0.75, "formation_energy_eV_per_atom": -0.523, "structure_is_from": "the Materials Project"}, {"formula": "Bi2S3", "space_group": "Pnma", "share_of_atoms": 0.25, "formation_energy_eV_per_atom": -0.454, "structure_is_from": "the Materials Project"}], "energy_above_that_mixture_meV_per_atom": 67}, "notes_on_the_results": {"notes": ["DFT reaches this structure both by itself and after a learned potential has taken the relaxation's first steps. No distortion of lower symmetry was looked for, except any that an order of spins or orbitals brings, so the crystal may be unstable against one.", "Through its 6 S, Bi shares a face with 1 Sn, edges with 4 Bi and 2 Sn, and corners with 4 Sn. Through its 6 S, Sn1 shares edges with 6 Sn, and corners with 3 Sn (Sn–S–Sn 97 to 133°). Through its 4 S, Sn2 shares edges with 2 Bi, and corners with 7 Sn (Sn–S–Sn 91 to 134°). Through its 6 S, Sn3 shares a face with 1 Bi, edges with 4 Sn, and corners with 4 Bi and 2 Sn (Sn–S–Sn 134°).", "The strongest bonds, judged by their lengths, form layers, and the shortest contact between those is Sn–S at 3.14 Å.", "No lower state came from starting with parallel or opposed spins.", "Its electrons could fill whole bands, but these overlap the next by at least 0.94 eV."]}, "run_times": {"relaxation_and_ground_state": ["The learned potential PET-MAD, first guess at the structure, which DFT may not use (20 atoms): 18 s on 4 vCPUs (AMD EPYC).", "r²SCAN+rVV10 single point, 12 runs: from 7 s (20 atoms, 72 k-points, light settings) to 24 s (40 atoms, 36 k-points, spin-polarised, light settings) on 16 vCPUs (AMD EPYC), summing to 3.0 min.", "r²SCAN+rVV10 relaxation, 4 runs (20 atoms): from 17 s (30 k-points, 7 steps) to 45 s (84 k-points, 11 steps) on 16 vCPUs (AMD EPYC), summing to 1.8 min.", "r²SCAN+rVV10 single point with band energies (20 atoms, 96 k-points, bands at 156 k-points): 25 s on 16 vCPUs (AMD EPYC).", "r²SCAN+rVV10 single point with density of states (20 atoms, 42 k-points, 336-point k-mesh for the density of states): 21 s on 16 vCPUs (AMD EPYC).", "r²SCAN+rVV10+SOC single point with density of states (20 atoms, 42 k-points, 336-point k-mesh for the density of states): 58 s on 16 vCPUs (AMD EPYC).", "Together these used 1.8 vCPU-hours."]}}